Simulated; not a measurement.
{"formula": "RuSe2", "space_group": "Pa-3", "property": "relaxed structure and ground state", "method": {"name": "r²SCAN", "program": "VASP 6.6.1", "in_general": "The crystal is relaxed with density functional theory in VASP, a plane-wave PAW code, using r²SCAN, a meta-GGA functional, with spin. DFT starts from a learned potential's guess (PET-MAD or PET-OMat) where that lies near the starting structure, and from the starting structure too where the guess goes far. A few collinear magnetic orders are tried wherever a moment survives, and the relaxation keeps the starting symmetry unless such an order lowers it. All this is at 0 K, for perfectly ordered crystals, without zero-point energy, spin–orbit coupling, a Hubbard U or long-range dispersion forces. VASP gives the energies, forces and stresses, and our own optimiser moves the atoms and the cell, with the stress corrected for the finite cutoff."}, "values": {"volume_Å3_per_atom": 17.71, "density_g_per_cm3": 8.09, "formation_energy_eV_per_atom": -0.525, "cohesive_energy_eV_per_atom": 4.31, "band_gap_eV": 0.5, "least_direct_gap_eV": 0.8, "magnetic_order": "none"}, "structure": {"cell": {"a": 5.968}, "sites": [["Ru", "4a", 0, 0, 0], ["Se", "8c", 0.3803, 0.3803, 0.3803]], "relaxed_in": "r²SCAN", "starting_structure": "a measured one from the Crystallography Open Database", "before_relaxation": {"space_group": "Pa-3", "cell": {"a": 5.934}, "sites": [["Ru", "4a", 0, 0, 0], ["Se", "8c", 0.3807, 0.3807, 0.3807]]}}, "measured": ["Measured at an unlisted temperature: a = 5.934 Å (Lutz et al., Acta Crystallographica C, 1990; COD 9014395). The relaxed volume is 1.7% larger. In the measured cell, the relaxed fractional coordinates put every atom within 0.01 Å of its measured place."], "notes_on_the_results": {"notes": ["Relaxed RuSe₂: space group Pa-3, 12 atoms in the primitive cell, 17.71 Å³ per atom, 8.09 g/cm³", "Neighbours: Ru has 6 Se at 2.48 Å [RuSe₆ octahedron, angles 85 to 95°]. Se has 1 Se at 2.48 Å and 3 Ru at 2.48 Å.", "Formation energy: −0.525 eV per atom, from hcp Ru (space group P6_3/mmc) and trigonal Se (space group P3_121).", "Magnetism: no moments survive from a start with parallel spins.", "Band gap (r²SCAN): 0.50 eV, indirect, from a point near k = (0.41, 0, 0) to Γ. The least direct gap is 0.80 eV, at Γ. Here k is in the reciprocal axes of the conventional cell."]}, "run_times": {"this_calculation": ["VASP, r²SCAN single point, 3 runs (12 atoms): from 1.7 min (3×3×3 k-mesh, spin-polarised, light settings) to 2.3 min (128 k-points) on 4 vCPUs (AMD EPYC), summing to 5.9 min.", "The learned potential PET-OMat, finite-difference Hessian to precondition DFT's relaxation (12 atoms): 8 s on 4 vCPUs (Intel Xeon).", "VASP, r²SCAN relaxation (12 atoms, 54 k-points, 2 steps): 2.7 min on 4 vCPUs (AMD EPYC).", "VASP, r²SCAN single point with band energies (12 atoms, 108 k-points, bands at 81 k-points): 7.3 min on 4 vCPUs (AMD EPYC).", "Together these used 64 vCPU-minutes."]}}